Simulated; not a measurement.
{"formula": "Sc6MnCu5", "space_group": "Immm", "property": "relaxed structure and formation energy", "method": {"name": "r²SCAN", "program": "dft", "known_error": "On magnetic metals in our tests, it missed measured formation enthalpies by 0.08 eV per atom and volumes by 2% on average. Its competing phases and elements may have used any of our builds. Put on one zero, their energies agreed within 0.13 meV per atom in nine of ten, but about one magnetic run in fifty ended in another state."}, "notes": ["A learned potential took the relaxation's first steps, and DFT finished it. No distortion of lower symmetry was looked for, except any that an order of spins or orbitals brings, so the crystal may be unstable against one.", "The hull is built from a list of measured and predicted phases of these elements, in the same method. Most of those were relaxed by a learned potential and then loosely by DFT, which in a few left the potential's cell as it was.", "In our tests the cohesive energies of 22 transition metals missed by 0.4 eV per atom on average, and a compound carries its elements' errors in proportion.", "The states at the Fermi level are averaged over about 0.1 eV.", "A label such as Sc1 counts that element's sites, in the structure's order.", "The formation energy is relative to hcp Sc (ferromagnetic in r²SCAN, unlike the real metal; the moments lower that metal by about 40 meV per Sc atom), antiferromagnetic δ-Mn (lower in r²SCAN than its usual form) and fcc Cu.", "Our list of phases has no other structure of this formula, so none was compared.", "r²SCAN can give a metal moments that are too large, or that the real one lacks, and can choose the wrong order."], "structure": {"cell": {"a": 4.596, "b": 6.515, "c": 13.94}, "sites": [["Sc", "4g", 0, 0.2608, 0], ["Sc", "8l", 0, 0.2468, 0.3285], ["Mn", "2b", 0, 0.5, 0.5], ["Cu", "2c", 0.5, 0.5, 0], ["Cu", "4i", 0, 0, 0.1527], ["Cu", "4j", 0.5, 0, 0.3367]], "relaxed_in": "r²SCAN", "before_relaxation": {"source": "a calculated one from the Alexandria database", "space_group": "Immm", "cell": {"a": 4.584, "b": 6.49, "c": 13.729}, "sites": [["Sc", "4g", 0, 0.2396, 0], ["Sc", "8l", 0, 0.2559, 0.3377], ["Mn", "2b", 0, 0.5, 0.5], ["Cu", "2c", 0.5, 0.5, 0], ["Cu", "4i", 0, 0, 0.1648], ["Cu", "4j", 0.5, 0, 0.3331]]}}, "values": {"formation_energy_eV_per_atom": -0.208, "energy_above_hull_meV_per_atom": 37, "cohesive_energy_eV_per_atom": 4.11, "band_gap_eV": 0.0, "states_at_fermi_level_per_eV_per_atom": 0.65, "unenhanced_sommerfeld_coefficient_mJ_per_K2_per_mol_of_atoms": 1.54, "density_g_per_cm3": 5.11, "volume_Å3_per_atom": 17.39, "magnetic_order": "antiferromagnetic", "kind_of_order_is_decided_in_this_method": true, "net_moment_μB_per_formula_unit": 0.0, "dimensions_of_bonding": 3, "is_polar": false, "nearest_neighbours_Å": {"Sc–Cu": 2.72, "Sc–Mn": 2.86}, "neighbours": {"Sc1": "6 Cu (2 at 2.72, 2 at 2.76 and 2 at 2.78 Å), 2 Mn at 2.86 Å and 6 Sc (1 at 3.12, 4 at 3.32 and 1 at 3.40 Å)", "Sc2": "7 Cu at 2.81 to 2.93 Å, 1 Mn at 2.90 Å and 6 Sc at 3.17 to 3.32 Å", "Mn": "8 Sc (4 at 2.86 and 4 at 2.90 Å) and 6 Cu (4 at 3.13 and 2 at 3.26 Å)", "Cu1": "8 Sc (4 at 2.78 and 4 at 2.88 Å), 4 Cu at 3.23 Å and 2 Mn at 3.26 Å", "Cu2": "8 Sc (2 at 2.72, 4 at 2.84 and 2 at 2.93 Å), 2 Mn at 3.13 Å and 2 Cu at 3.26 Å", "Cu3": "8 Sc (2 at 2.76, 4 at 2.81 and 2 at 2.83 Å) and 4 Cu (2 at 3.23 and 2 at 3.26 Å)"}, "lowest_mixture_of_other_formulas": [{"formula": "ScCu", "space_group": "Pm-3m", "share_of_atoms": 0.75, "formation_energy_eV_per_atom": -0.27, "structure_is_from": "the Materials Project"}, {"formula": "Sc2Cu", "space_group": "Pnma", "share_of_atoms": 0.125, "formation_energy_eV_per_atom": -0.205, "structure_is_by_analogy": true}, {"formula": "ScMn2", "space_group": "Fd-3m", "share_of_atoms": 0.125, "formation_energy_eV_per_atom": -0.138, "structure_is_by_analogy": true}], "energy_above_that_mixture_meV_per_atom": 37}, "run_times": {"relaxation_and_ground_state": ["The learned potential PET-OMat, first guess at the structure, which DFT may not use (12 atoms): 15 s on 4 vCPUs (AMD EPYC).", "r²SCAN single point (12 atoms, 48 k-points, spin-polarised): 21 s on 4 vCPUs (AMD EPYC).", "r²SCAN single point, 9 runs (spin-polarised): from 10 s (12 atoms, 240 k-points, light settings) to 39 s (24 atoms, 120 k-points, light settings) on 16 vCPUs (AMD EPYC), summing to 3.9 min.", "r²SCAN relaxation, 2 runs (spin-polarised): 33 s (12 atoms, 192 k-points, 7 steps) and 65 s (24 atoms, 216 k-points, 4 steps) on 16 vCPUs (AMD EPYC).", "r²SCAN single point with band energies (24 atoms, 216 k-points, bands at 115 k-points, spin-polarised): 82 s on 16 vCPUs (AMD EPYC).", "Together these used 1.9 vCPU-hours."]}}